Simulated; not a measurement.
{"formula": "Au5Zn3", "space_group": "P4/mmm", "property": "orbital make-up of the electronic states", "method": {"name": "r²SCAN, with Löwdin's projections of the states", "program": "our DFT code", "known_error": "In our tests on 61 crystals, our DFT code and VASP agreed within 0.05 eV on a centre and 1 point on a share nine times in ten, but another choice of orbitals often changes a share by 10 to 60% of itself, and typically moves a centre by 0.1 eV, or by 0.3 for an early metal's d and 0.7 for a metal's p."}, "notes": ["Our DFT code projects the states on free atoms' orbitals, made orthogonal by Löwdin's method, and our own script averages over energy, so counts and shares are approximate.", "A shell's centre is the mean energy of the middle 80% of its filled states, over all its element's atoms, and its marks are the means around their 10% and 90% points. Its count includes its share of the bonds, so a formally empty shell has one too.", "In our tests against measurement (in arXiv:1505.05245 and arXiv:2007.11150), r²SCAN put the d states of Zn and Cd 1.6 to 3.2 eV too high.", "Energies are from the Fermi level, and states are counted down to −12 eV, or −17 for Zn 3d. A shell may have gaps between its marks, so its centre is a mean and needn't be a level. Weight in a distant band can pull a mark far out, and the centre too.", "Densities of states are of both spins, and are converged to about 5%, except beside narrow peaks and in dips. Those at the Fermi level are averaged over about 0.1 eV, so beside a steep edge they take in its tail.", "These states are calculated without spin–orbit coupling, which would split Au 5d."], "caution": "Some of these results are doubtful; see the notes after them.", "structure": {"cell": {"a": 3.234, "c": 12.318}, "sites": [["Au", "1a", 0, 0, 0], ["Au", "2g", 0, 0, 0.2363], ["Au", "2h", 0.5, 0.5, 0.383], ["Zn", "1b", 0, 0, 0.5], ["Zn", "2h", 0.5, 0.5, 0.1241]], "relaxed_in": "r²SCAN", "starting_structure": "a calculated one from the Open Quantum Materials Database"}, "values": {"filled_shells": {"Au 5d": {"electrons_per_atom": 9.8, "centre_eV": -4.86, "lower_mark_eV": -6.9, "upper_mark_eV": -3.2}, "Zn 3d": {"electrons_per_atom": 10.0, "centre_eV": -7.87, "lower_mark_eV": -8.2, "upper_mark_eV": -6.7}}, "states_at_the_fermi_level_per_eV_per_atom": 0.23, "mean_states_per_eV_per_atom_in_ranges_from_the_fermi_level": {"−1.5 to 0 eV": 0.26, "−0.3 to 0 eV": 0.23, "0 to 0.3 eV": 0.23, "0 to 1.5 eV": 0.23}, "shares_at_the_fermi_level_percent": {"Au 5d": 15, "Zn 3d": 1, "the rest": 84}, "states_at_the_fermi_level_per_eV_per_atom_of_its_element": {"Au 5d": 0.057, "Zn 3d": 0.006}}, "ground_state": {"method": "r²SCAN", "program": "our DFT code", "energy_above_hull_meV_per_atom": 8, "magnetic_order": "none"}, "notes_on_the_results": {"notes": ["Within 1.5 eV of the Fermi level the density of states, per eV and atom and averaged over about 0.1 eV, is highest (0.29) at the lower end of that range. Within 1.5 eV of the Fermi level it is lowest (0.20) at +1.30 eV.", "The rest of the states lies in shells that aren't named, such as most elements' outer s, or in no orbital, as between the atoms. At the Fermi level it is so large that the named shells are a poor description. Most metals' empty p shells aren't projected on, so their neighbours' counts and shares take in part of that weight.", "The remaining notes are on the crystal's structure and ground state.", "The crystal lies 8 meV per atom above another structure of this formula, one from the Materials Project in space group Ibam."]}, "run_times": {"this_property": ["Our DFT code, r²SCAN single point with density of states (8 atoms, 363 k-points, 2,400-point k-mesh for the density of states): 14 s on 16 vCPUs (AMD EPYC)."]}}